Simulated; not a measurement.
{"formula": "CoPt3Cu2", "space_group": "Cmmm", "property": "electric field gradients and quadrupole couplings", "method": {"name": "r²SCAN", "program": "dft", "known_error": "These runs use the DFT code's usual PAW data, as the ground state did."}, "notes": ["The gradients are for atoms at rest. Vzz is the tensor's principal value of largest size. A coupling is the size of eQVzz/h, for the isotope's tabulated quadrupole moment Q (Stone, IAEA, INDC(NDS)-0833, 2021). A site's number counts its element's sites in the structure's order.", "Spin–orbit coupling is left out, which can move the gradients at and beside Pt. In our tests it moved some heavy elements' by next to nothing, and Bi's in Bi₂Se₃ by over half.", "The gradients are those of the magnetic state, whose order, uneven filling of the orbitals or slight distortion can give a site a gradient or an asymmetry that the structure's symmetry forbids. Where it makes a site's atoms differ, the largest is given. An NQR line leaves out the hyperfine field of that order, which would split it.", "The remaining notes are on the crystal's structure and ground state.", "r²SCAN puts the magnetic metals Cr, Fe and Co too low in energy beside many of their compounds, so one that has been made can seem unstable, most of all where that element is among its competing phases.", "r²SCAN can give a metal moments that are too large, or that the real one lacks, and can choose the wrong order."], "caution": "Some of these results are doubtful; see the notes after them.", "structure": {"cell": {"a": 3.856, "b": 11.589, "c": 7.248}, "sites": [["Co", "4i", 0, 0.1682, 0], ["Pt", "4k", 0, 0, 0.2491], ["Pt", "8n", 0, 0.3334, 0.2473], ["Cu", "2b", 0.5, 0, 0], ["Cu", "2c", 0.5, 0, 0.5], ["Cu", "4j", 0, 0.1674, 0.5]], "relaxed_in": "r²SCAN", "starting_structure": "a calculated one from the Alexandria database"}, "values": {"sites": {"Co": {"Vzz_1e21_V_per_m2": -4.88, "asymmetry": 0.2, "isotope": "59Co", "quadrupole_coupling_size_MHz": 49.6, "highest_NQR_line_MHz": 10.6}, "Pt1": {"Vzz_1e21_V_per_m2": 9.23, "asymmetry": 0.27, "Vzz_axis": "along c"}, "Pt2": {"Vzz_1e21_V_per_m2": 11.3, "asymmetry": 0.07, "Vzz_axis": "along c"}, "Cu1": {"Vzz_1e21_V_per_m2": -1.27, "asymmetry": 0.24, "isotope": "63Cu", "quadrupole_coupling_size_MHz": 6.75, "highest_NQR_line_MHz": 3.41}, "Cu2": {"Vzz_1e21_V_per_m2": 1.4, "asymmetry": 0.89, "isotope": "63Cu", "quadrupole_coupling_size_MHz": 7.44, "highest_NQR_line_MHz": 4.18}, "Cu3": {"Vzz_1e21_V_per_m2": -1.25, "asymmetry": 0.77, "isotope": "63Cu", "quadrupole_coupling_size_MHz": 6.64, "highest_NQR_line_MHz": 3.63}}}, "ground_state": {"method": "r²SCAN", "program": "dft", "energy_above_hull_meV_per_atom": 15, "magnetic_order": "antiferromagnetic"}, "notes_on_the_results": {"notes": ["At Pt1, a coarser mesh of k-points changes the gradient by 6%.", "By Löwdin's projections in the DFT code, Pt1's d orbitals hold 9.13 electrons, and dxy + dx²−y² − (dxz + dyz)/2 − dz² is −0.11, with z along the axis of Vzz; Pt2's d orbitals hold 9.11 electrons, and dxy + dx²−y² − (dxz + dyz)/2 − dz² is −0.08, with z along the axis of Vzz. These counts move charge from anions to cations, so they compare only between sites with like neighbours, and to about 0.03 electron. A positive imbalance makes Vzz more positive, but uneven p orbitals, which aren't counted, often outweigh it.", "The gradient at Pt1 and Pt2 is what is left of large parts that cancel.", "At Co, Cu1, Cu2 and Cu3, a coarser mesh of k-points may change the gradient by up to a quarter, or by 0.04 × 10²¹ V/m² where it is small.", "We haven't compared a gradient at Pt1 and Pt2 with measurement, so the known error doesn't cover it.", "Where the asymmetry is near 1, Vzz's sign and axis say little."]}, "run_times": {"this_property": ["r²SCAN single point with electric field gradients, 3 runs (24 atoms, 576 k-points, spin-polarised): 3.7 to 7.5 min each on 16 vCPUs (Intel Xeon), summing to 17 min.", "r²SCAN search for the lowest filling of the orbitals with electric field gradients (24 atoms, 576 k-points, spin-polarised): 16 min on 16 vCPUs (Intel Xeon).", "r²SCAN single point with electric field gradients on a coarser k-mesh as a check (24 atoms, 324 k-points, spin-polarised): 4.5 min on 16 vCPUs (Intel Xeon).", "r²SCAN single point (24 atoms, 324 k-points, spin-polarised): 3.7 min on 32 vCPUs (Intel Xeon).", "Together these used 12 vCPU-hours."]}}